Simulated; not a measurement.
{"formula": "ScPd2In2", "space_group": "P-3m1", "property": "orbital make-up of the electronic states", "method": {"name": "r²SCAN, with Löwdin's projections of the states", "program": "our DFT code", "known_error": "In our tests on 61 crystals, our DFT code and VASP agreed within 0.05 eV on a centre and 1 point on a share nine times in ten, but another choice of orbitals often changes a share by 10 to 60% of itself, and typically moves a centre by 0.1 eV, or by 0.3 for an early metal's d and 0.7 for a metal's p."}, "notes": ["Our DFT code projects the states on free atoms' orbitals, made orthogonal by Löwdin's method, and our own script averages over energy, so counts and shares are approximate.", "A shell's centre is the mean energy of the middle 80% of its filled states, over all its element's atoms, and its marks are the means around their 10% and 90% points. Its count includes its share of the bonds, so a formally empty shell has one too.", "Energies are from the Fermi level, and states are counted down to −12 eV, or −17 for Sc 3d, In 5s and In 5p. A shell may have gaps between its marks, so its centre is a mean and needn't be a level. Weight in a distant band can pull a mark far out, and the centre too.", "Densities of states are of both spins, and are converged to about 5%, except beside narrow peaks and in dips. Those at the Fermi level are averaged over about 0.1 eV, so beside a steep edge they take in its tail.", "The rest of the states lies in shells that aren't named, such as most elements' outer s, or in no orbital, as between the atoms. Most metals' empty p shells aren't projected on, so their neighbours' counts and shares take in part of that weight.", "The d shell of Sc is wide enough to take in part of the neighbours' states, so its weight in the filled states and at the Fermi level can be too high.", "These states are calculated without spin–orbit coupling, which would split In 5p."], "structure": {"cell": {"a": 4.581, "c": 5.477}, "sites": [["Sc", "1a", 0, 0, 0], ["Pd", "2d", "1/3", "2/3", 0.1479], ["In", "2d", "1/3", "2/3", 0.6446]], "relaxed_in": "r²SCAN", "starting_structure": "a calculated one from the Alexandria database"}, "values": {"filled_shells": {"Sc 3d": {"electrons_per_atom": 1.7, "centre_eV": -2.41, "lower_mark_eV": -5.3, "upper_mark_eV": -0.3}, "Pd 4d": {"electrons_per_atom": 9.3, "centre_eV": -3.5, "lower_mark_eV": -4.6, "upper_mark_eV": -2.3}, "In 5s": {"electrons_per_atom": 1.1, "centre_eV": -5.98, "lower_mark_eV": -8.2, "upper_mark_eV": -1.7}, "In 5p": {"electrons_per_atom": 2.2, "centre_eV": -2.89, "lower_mark_eV": -6.4, "upper_mark_eV": -0.5}}, "states_at_the_fermi_level_per_eV_per_atom": 0.32, "mean_states_per_eV_per_atom_in_ranges_from_the_fermi_level": {"−1.5 to 0 eV": 0.45, "−0.3 to 0 eV": 0.36, "0 to 0.3 eV": 0.3, "0 to 1.5 eV": 0.45}, "shares_at_the_fermi_level_percent": {"In 5p": 41, "Sc 3d": 31, "Pd 4d": 14, "In 5s": 4, "the rest": 10}, "states_at_the_fermi_level_per_eV_per_atom_of_its_element": {"Sc 3d": 0.5, "Pd 4d": 0.12, "In 5s": 0.029, "In 5p": 0.33}}, "ground_state": {"method": "r²SCAN", "program": "our DFT code", "energy_above_hull_meV_per_atom": 6, "magnetic_order": "none"}, "notes_on_the_results": {"notes": ["Within 1.5 eV of the Fermi level the density of states, per eV and atom and averaged over about 0.1 eV, is highest (1.07) at +1.30 eV. Within 1.5 eV of the Fermi level it is lowest (0.18) at +0.80 eV."]}, "run_times": {"this_property": ["Our DFT code, r²SCAN single point with density of states (5 atoms, 567 k-points, 3,468-point k-mesh for the density of states): 33 s on 4 vCPUs (AMD EPYC)."]}}